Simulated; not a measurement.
{"formula": "FrCeAuS3", "space_group": "Cmcm", "property": "band gap", "method": {"name": "HSE06, without phonons or spin–orbit coupling, but for the values that name the coupling", "program": "dft", "known_error": "In our three tests on gaps that end in an empty f level, HSE06 without spin–orbit coupling lay 0 to 1.1 eV above the measured optical gap."}, "notes": ["The change that spin–orbit coupling makes to the gap is from HSE06 made self-consistent with it.", "Coordinates of k are in the reciprocal axes of the conventional cell.", "The remaining notes are on the crystal's structure and ground state.", "Nearly all the compounds of Fr from which the hull is built are copies of like elements' compounds, so a missing competing phase is likelier than usual.", "r²SCAN leaves the 4f electron of trivalent Ce at the Fermi level, which can make an insulator a metal. A partly filled 4f shell has several states in r²SCAN, and a calculation can end in one that is up to 0.1 eV per atom above the lowest."], "caution": "The crystal's structure or ground state is in some doubt; see the notes after the results.", "structure": {"cell": {"a": 4.125, "b": 15.517, "c": 10.467}, "sites": [["Fr", "4c", 0, 0.2591, 0.25], ["Au", "4c", 0, 0.5487, 0.25], ["Ce", "4a", 0, 0, 0], ["S", "4c", 0, 0.9461, 0.25], ["S", "8f", 0, 0.3844, 0.541]], "relaxed_in": "r²SCAN+rVV10", "starting_structure": "a guess, made by putting other elements into a structure that a learned potential had relaxed, and scaling its cell"}, "values": {"band_gap_eV": 1.71, "gap_type": "indirect", "valence_top_at": "zone-boundary point k = (0, 1, 0)", "conduction_bottom_at": "zone-boundary point k = (0.5, 0.5, 0)", "least_direct_gap_eV": 1.88, "least_direct_gap_at": "zone-boundary point k = (0, 1, 0)", "band_gap_with_spin_orbit_eV": 1.56, "least_direct_gap_with_spin_orbit_eV": 1.69}, "ground_state": {"method": "r²SCAN+rVV10", "program": "dft", "energy_above_hull_meV_per_atom": 0, "band_gap_eV": 0.92, "band_gap_with_spin_orbit_eV": 0.75, "magnetic_order": "none"}, "notes_on_the_results": {"notes": ["The remaining notes are on the crystal's structure and ground state.", "Its Ce comes out tetravalent, with no moment, which is doubtful in a compound without N, O, F or Cl: in our tests Ce was trivalent in all 30 such compounds that had a gap and a measured structure, though most of their formulas ask for that. So the real crystal, if it exists, may have moments on Ce, and then a narrower gap or none, whatever the method's usual error."]}, "run_times": {"this_property": ["HSE06 single point with band energies (12 atoms, 81 k-points, bands at 8 k-points): 14 min on 32 vCPUs (Intel Xeon).", "HSE06 single point with band energies (12 atoms, 12 k-points, bands at 1 k-point): 89 s on 16 vCPUs (Intel Xeon).", "HSE06+SOC single point with band energies (12 atoms, 12 k-points, bands at 1 k-point): 7.0 min on 32 vCPUs (Intel Xeon).", "Together these used 12 vCPU-hours."]}}